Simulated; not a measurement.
{"formula": "PdP2O6", "space_group": "Pmna", "property": "electronic permittivity and Born charges", "method": {"name": "HSE06 perturbation theory, with the ions held, on the structure from r²SCAN", "program": "dft", "known_error": "In our tests of HSE06 on 19 crystals without moments, the electronic permittivity was typically 2% from the measured one, and at worst 35% too low."}, "notes": ["The indices and the reflectance, at normal incidence, hold well below the gap and above the vibrations, and the polarisability is by Clausius and Mossotti's relation. A single permittivity is a mean over directions, and the single index and the reflectance follow from the mean electronic permittivity. The principal indices are listed lowest first, and the birefringence is their spread.", "Tensors have x along a and y in the plane of a and b, and a Born tensor is that of the atom at its site's listed position, with a row for each direction of the field. An element's sites are numbered in the structure's order.", "The structure's stability wasn't tested in HSE06.", "The remaining notes are on the crystal's structure and ground state.", "In our tests on compounds of Rh, Ir, Pd, Pt or Au with oxygen or a halogen, the gap in r²SCAN was typically 30 to 50% narrower than HSE06's, which may itself be too wide."], "structure": {"cell": {"a": 12.493, "b": 4.583, "c": 4.271}, "sites": [["Pd", "2a", 0, 0, 0], ["P", "4f", 0.1722, 0.5, 0], ["O", "4g", 0.25, 0.3523, 0.25], ["O", "8i", 0.1135, 0.2642, 0.8287]], "relaxed_in": "r²SCAN", "starting_structure": "a measured one from the Crystallography Open Database"}, "values": {"electronic_permittivity": 2.83, "refractive_index": 1.68, "principal_refractive_indices": [1.563, 1.715, 1.759], "birefringence": 0.196, "reflectance_below_the_gap": 0.065, "electronic_polarisability_Å3_per_formula_unit": 11.0, "electronic_permittivity_tensor": [[3.09, 0, 0], [0, 2.94, 0], [0, 0, 2.44]], "born_charges_e": [{"site": "Pd", "mean": 1.87, "tensor": [[2.59, 0, 0], [0, 2.32, -0.76], [0, -0.53, 0.71]]}, {"site": "P", "mean": 3.94, "tensor": [[4.49, 0, 0], [0, 3.75, 1.29], [0, -0.68, 3.59]]}, {"site": "O1", "mean": -1.88, "tensor": [[-2.3, 0, -1.17], [0, -1.15, 0], [-1.2, 0, -2.19]]}, {"site": "O2", "mean": -1.5, "tensor": [[-1.74, -1.05, -0.19], [-0.88, -1.88, -0.41], [0.13, 0.07, -0.88]]}]}, "ground_state": {"method": "r²SCAN", "program": "dft", "energy_above_hull_meV_per_atom": 0, "magnetic_order": "none"}, "run_times": {"this_property": ["HSE06 single point (18 atoms, 18 k-points): 10 s on 16 vCPUs (AMD EPYC).", "HSE06 DFPT permittivity and Born charges with their ground state (18 atoms, 18 k-points): 5.6 min on 16 vCPUs (AMD EPYC).", "Together these used 92 vCPU-minutes."]}}